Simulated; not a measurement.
{"formula": "KAgMnBr5", "space_group": "C2/c", "property": "electric field gradients and quadrupole couplings", "method": {"name": "r²SCAN+U+rVV10 (U = 1.7 eV on Mn)", "program": "dft", "known_error": "In our tests on 74 crystals, none a known magnet or with a U, 83 quadrupole couplings lay typically 10% from the measured ones, but small ones can be far off, and in four salts with nearly degenerate d orbitals Fe's Mössbauer splittings were mostly 1.6 to 3 times too large."}, "notes": ["The gradients are for atoms at rest. Vzz is the tensor's principal value of largest size. A coupling is the size of eQVzz/h, for the isotope's tabulated quadrupole moment Q (Stone, IAEA, INDC(NDS)-0833, 2021). A site's number counts its element's sites in the structure's order.", "The remaining notes are on the crystal's structure and ground state.", "r²SCAN+U+rVV10 can choose the wrong magnetic order, or give one to a crystal that really has none."], "caution": "Some of these results are doubtful; see the notes after them.", "values": {"sites": {"K": {"Vzz_1e21_V_per_m2": 1.32, "asymmetry": 0.55, "isotope": "39K", "quadrupole_coupling_size_MHz": 1.93, "highest_NQR_line_MHz": 1.01}, "Ag": {"Vzz_1e21_V_per_m2": -6.19, "asymmetry": 0.63}, "Mn": {"Vzz_1e21_V_per_m2": 2.32, "asymmetry": 0.47, "isotope": "55Mn", "quadrupole_coupling_size_MHz": 18.5, "highest_NQR_line_MHz": 5.33}, "Br1": {"Vzz_1e21_V_per_m2": 47.8, "asymmetry": 0.41, "Vzz_axis": "along c", "isotope": "79Br", "quadrupole_coupling_size_MHz": 356, "highest_NQR_line_MHz": 183}, "Br2": {"Vzz_1e21_V_per_m2": 17.6, "asymmetry": 0.17, "Vzz_axis": "at 17° to its shortest bond (to Mn)", "isotope": "79Br", "quadrupole_coupling_size_MHz": 131, "highest_NQR_line_MHz": 65.8}, "Br3": {"Vzz_1e21_V_per_m2": 25.2, "asymmetry": 0.44, "isotope": "79Br", "quadrupole_coupling_size_MHz": 188, "highest_NQR_line_MHz": 97.2}}}, "structure": {"cell": {"a": 8.834, "b": 12.707, "c": 9.49, "beta": 111.28}, "sites": [["K", "4e", 0, 0.339, 0.25], ["Ag", "4a", 0, 0, 0], ["Mn", "4e", 0, 0.6715, 0.25], ["Br", "4e", 0, 0.0774, 0.25], ["Br", "8f", 0.1124, 0.2153, 0.6006], ["Br", "8f", 0.184, 0.4479, 0.951]], "relaxed_in": "r²SCAN+U+rVV10 (U = 1.7 eV on Mn)", "starting_structure": "a calculated one from the Alexandria database"}, "ground_state": {"method": "r²SCAN+U+rVV10", "program": "dft", "energy_above_hull_meV_per_atom": 70, "magnetic_order": "antiferromagnetic"}, "notes_on_the_results": {"notes": ["By Löwdin's projections, Br1's p orbital along the axis of Vzz holds 1.56 electrons, and the two across it 1.93 each on average; Br2's p orbital along the axis of Vzz holds 1.78 electrons, and the two across it 1.92 each on average; Br3's p orbital along the axis of Vzz holds 1.71 electrons, and the two across it 1.92 each on average. These counts move charge from anions to cations, so they compare only between sites with like neighbours, and to about 0.03 electron. In our tests such counts followed large changes of a gradient, but not always those of about 10%.", "At K, Ag and Mn, a coarser mesh of k-points may change the gradient by up to a quarter, or by 0.04 × 10²¹ V/m² where it is small.", "The gradients are those of the magnetic state, whose order, uneven filling of the orbitals or slight distortion can give a site a gradient or an asymmetry that the structure's symmetry forbids. Where it makes a site's atoms differ, the largest is given. Vzz runs from +16.7 to +17.6 at Br2 and from −6.19 to −5.85 at Ag. An NQR line leaves out the hyperfine field of that order, which would split it.", "The remaining notes are on the crystal's structure and ground state.", "The electrons with a U may settle in several states, and this is the lowest that a search found in this cell.", "The crystal comes out as a metal with its U, which suits insulators: a U favours moments, and an order of charges or orbitals that would open a gap can be missed."]}, "run_times": {"this_property": ["r²SCAN+U+rVV10 single point with electric field gradients, 2 runs (32 atoms, spin-polarised): 2.2 min (72 k-points) and 6.0 min (120 k-points) on 16 vCPUs (Intel Xeon).", "r²SCAN+U+rVV10 single point (32 atoms, 96 k-points, spin-polarised): 5.6 min on 16 vCPUs (Intel Xeon).", "Together these used 3.7 vCPU-hours."]}}